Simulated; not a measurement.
{"formula": "BaIrAsF", "space_group": "P4/nmm", "property": "electric field gradients and quadrupole couplings", "method": {"name": "r²SCAN", "program": "our DFT code", "known_error": "In our tests on 74 crystals, 83 quadrupole couplings of various elements lay typically 10% from the measured ones, and within 25% four times in five, though small ones can be far off."}, "notes": ["The gradients are for atoms at rest. Vzz is the tensor's principal value of largest size. A coupling is the size of eQVzz/h, for the isotope's tabulated quadrupole moment Q (Stone, IAEA, INDC(NDS)-0833, 2021). The gradients are calculated with harder PAW data than usual, which can change the gradients at elements other than Ir by about a tenth.", "Spin–orbit coupling is left out, which can move the gradients at and beside Ir. In our tests it moved some heavy elements' by next to nothing, and Bi's in Bi₂Se₃ by over half.", "The gradient at Ir is less sure than the known error says. In our repeats of gradients over 0.3 × 10²¹ V/m² that passed our other checks, our DFT code's and VASP's sizes differed by over a quarter at 17 of 48 sites of Ni and 12 of 44 of Ir, against 4% of all others."], "caution": "Some of these results are doubtful; see the notes after them.", "values": {"sites": {"Ba": {"Vzz_1e21_V_per_m2": -8.26, "asymmetry": 0.0, "isotope": "137Ba", "quadrupole_coupling_size_MHz": 47.1, "highest_NQR_line_MHz": 23.6}, "As": {"Vzz_1e21_V_per_m2": -7.46, "asymmetry": 0.0, "isotope": "75As", "quadrupole_coupling_size_MHz": 56.1, "highest_NQR_line_MHz": 28.1}, "F": {"Vzz_1e21_V_per_m2": 1.62, "asymmetry": 0.0}}}, "structure": {"origin_choice": 2, "cell": {"a": 4.128, "c": 9.553}, "sites": [["Ba", "2c", 0.25, 0.25, 0.3315], ["Ir", "2a", 0.75, 0.25, 0], ["As", "2c", 0.25, 0.25, 0.8572], ["F", "2b", 0.75, 0.25, 0.5]], "relaxed_in": "r²SCAN", "starting_structure": "a calculated one from the Alexandria database"}, "ground_state": {"method": "r²SCAN", "program": "our DFT code", "energy_above_hull_meV_per_atom": 0, "magnetic_order": "none"}, "notes_on_the_results": {"notes": ["At Ir, a coarser mesh of k-points changes the gradient by 6%.", "By Löwdin's projections, Ir's d orbitals hold 8.07 electrons, and dxy + dx²−y² − (dxz + dyz)/2 − dz² is −0.18, with z along the axis of Vzz. These counts move charge from anions to cations, so they compare only between sites with like neighbours, and to about 0.03 electron. A positive imbalance makes Vzz more positive, but uneven p orbitals, which aren't counted, often outweigh it.", "At Ba, As and F, a coarser mesh of k-points may change the gradient by up to a quarter, or by 0.04 × 10²¹ V/m² where it is small."]}, "run_times": {"this_property": ["Our DFT code, r²SCAN single point with electric field gradients (8 atoms, 2,352 k-points, 800 eV cutoff): 48 s on 16 vCPUs (AMD EPYC).", "Our DFT code, r²SCAN single point with electric field gradients (8 atoms, 1,152 k-points, 800 eV cutoff): 95 s on 4 vCPUs (AMD EPYC).", "Our DFT code, r²SCAN single point (8 atoms, 576 k-points): 19 s on 4 vCPUs (AMD EPYC).", "Together these used 20 vCPU-minutes."]}}